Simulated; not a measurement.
{"property": "how strain changes a hop's barrier", "host": "α-Al2O3", "formula": "Al2O3", "defect": "an interstitial Na", "symbol": "Na_i", "method": "Plane-wave PAW DFT, in a supercell of 190 sites with one k-point away from Γ, Gaussian smearing of 0.01 eV and no symmetry, at 0 K and without vibrations, dispersion or spin–orbit coupling. The starts are the lowest form and the highest saddle of the lowest path for long-range travel that a search with elastic bands had found in r²SCAN, without strain and with an older build. r²SCAN relaxed the atoms to 0.005 eV/Å without strain, and to 0.01 at each strain of the series. The saddle, to twice those forces, came from a minimum-mode search that tested its curvature and order once but not its ends, and was mostly followed by relaxations across that mode and our own Newton steps along it. HSE06 and PBEsol each moved the atoms again, without strain. Each method has its own lattice and elastic constants, and its cutoff's middle is 570 eV in r²SCAN, 510 eV in HSE06 and 510 eV in PBEsol. Each relaxed cell was searched for lower electronic states. A strained one starts from the unstrained structure and magnetic order, so another form may come lower under strain. Dipoles come from the stress less the perfect supercell's, averaged over the defect's own symmetry. Charged formation energies have Kumagai and Oba's correction, with r²SCAN's static permittivity and its slope in the strain. Their dipoles take the band edge's own slope, in place of the program's estimated offset. A barrier is a plain difference of energies.", "known_error": "This kind missed its check against measurements. The main methods missed five measured migration volumes, all small, by 93% of their mean size on average. Only one was in a host with a gap, germanium, where r²SCAN has the right sign but over twice the size. No saddle's anisotropy was checked. A migration volume can depend on the supercell's size, mostly in oxides and Ge. In r²SCAN a larger supercell changed 13 of 77 migration volumes by over 10% and 0.5 Å³, with a median of 19% among those. Ten of them were among the 32 in oxides, and two among the five in Ge.", "definitions": "Strain and stress are positive in tension. The conventional cell's a lies along x and its b in the plane of x and y, and tensors are listed as xx, yy, zz, yz, xz and xy. The elastic dipole is minus the formation energy's slope in the strain, with the atoms' chemical potentials fixed. The relaxation volume is that energy's slope in the pressure, where 1 Å³ is 6.24 meV/GPa. It's the crystal's change of volume at a fixed number of sites. An atom's listed neighbours are only its nearest, and may leave out bonds that are over about a tenth longer. A charged defect's values depend on where its electrons go, and have the Fermi level tied to the valence band's top unless they name the conduction band. Where a strain splits either edge, dipoles and slopes take its mean. The barrier is the saddle's energy over the lowest form's, which needn't lie beside it, and leaves out the defect's formation. The migration dipole is the saddle's less the mean over the lowest form's orientations, and a positive migration volume means that pressure raises the barrier. Under biaxial strain the crystal is a film on the named plane with a free face, and under uniaxial stress a bar along the named direction with free sides, both by linear elasticity. Slopes are for the printed orientation under each equivalent plane or direction. The series takes at each sign the one that lowers the energy most, as if the defect could turn, and does so for the form and the saddle separately, so it gives the easiest copy of this hop, which needn't be enough for long-range travel. The barrier's slopes hold only while a strain splits the lowest form's orientations by less than kT.", "notes": ["This charge needn't be the stable one at a given Fermi level.", "Without strain, one such path runs only within one plane, or any equivalent one, and the search found none as low that spreads further."], "host_crystal": {"space_group": "R-3c", "a_b_c_Å": {"r²SCAN": [4.759, 4.759, 12.996], "HSE06": [4.753, 4.753, 12.98], "PBEsol": [4.774, 4.774, 13.014]}, "volume_per_atom_Å3": {"r²SCAN": 8.5, "HSE06": 8.46, "PBEsol": 8.56}, "bulk_modulus_GPa": {"r²SCAN": 255, "HSE06": 258, "PBEsol": 242}, "elastic_constants_in_r²SCAN_GPa": {"C11": 499, "C12": 162, "C13": 119, "C14": 22, "C24": -22, "C33": 503, "C44": 150, "C56": 22, "C66": 168}, "band_gap_eV": {"r²SCAN": 7.15, "HSE06": 8.17, "PBEsol": 6.04}, "gap_under_pressure_meV_per_GPa": {"r²SCAN": 49.6, "HSE06": 51.3, "PBEsol": 49.4}}, "lowest_form": {"charge": 1, "net_spin_μB": 0, "structure_in_r²SCAN": {"point_group_within_0.1_Å": "-3", "in_words": "One Na lies between the sites, with 6 O at 2.03 Å, 2 Al at 2.21 Å and 6 Al at 2.81 Å.", "nearest_atoms_Å": ["Na 0.00 0.00 0.00", "O -0.90 1.40 1.16", "O 0.76 1.48 -1.16", "O -1.66 -0.08 -1.16", "O -0.76 -1.48 1.16", "O 1.66 0.08 1.16", "O 0.90 -1.40 -1.16", "Al 0.00 0.00 2.21", "Al 0.00 0.00 -2.21", "Al -0.01 2.80 0.26", "Al 2.42 1.41 -0.26", "Al -2.43 1.39 -0.26", "Al 2.43 -1.39 0.26", "Al -2.42 -1.41 0.26", "Al 0.01 -2.80 -0.26"]}, "Bader_charges_and_volumes_in_r²SCAN": "Na +0.80 e and 5.0 Å³; the perfect host's Al +2.60 e and 3.1 Å³; the perfect host's O -1.73 e and 12.1 Å³", "elastic_dipole_eV": {"r²SCAN": [8.5, 8.5, 30.1, 0.0, 0.0, 0.0], "HSE06": [8.5, 8.5, 29.9, 0.0, 0.0, 0.0], "PBEsol": [8.2, 8.2, 29.3, 0.0, 0.0, 0.0]}, "relaxation_volume_Å3": {"r²SCAN": 10.1, "HSE06": 10.0, "PBEsol": 10.4}, "relaxation_volume_with_the_Fermi_level_at_the_conduction_band_Å3": {"r²SCAN": 18.1, "HSE06": 18.2, "PBEsol": 18.4}}, "saddle": {"charge": 1, "net_spin_μB": 0, "structure_in_r²SCAN": {"point_group_within_0.1_Å": "1", "in_words": "One Na lies between the sites, with 2 O at 1.84 to 1.86 Å, 3 O at 2.23 to 2.30 Å, 5 Al at 2.40 to 2.58 Å and 1 O at 2.49 Å. One Al lies between the sites, with 6 O at 1.78 to 2.08 Å, 1 Al at 2.46 Å and 1 Na at 2.58 Å. One O has 3 Al at 1.80 to 1.90 Å and 1 Na at 1.86 Å, and lies 0.63 Å from a site of O, which in the perfect crystal has 4 neighbours at a mean 1.91 Å. A site of Al, which in the perfect crystal has 6 neighbours at a mean 1.91 Å, is empty, with 5 O at 1.84 to 2.10 Å and 1 O at 2.53 Å from its middle. The host's other largest moves are O by 0.35 Å.", "nearest_atoms_Å": ["Al -0.82 0.14 -1.79", "O 0.99 0.41 1.69", "Na 0.57 -0.66 0.23", "O -2.43 0.19 -1.04", "Al 1.65 1.59 0.50", "O -0.07 -1.44 -1.31", "O 0.16 1.46 -1.01", "Al 1.73 -1.21 2.27", "Al -0.73 0.19 2.46", "O -1.46 1.45 -3.05", "O -1.41 -1.20 1.27", "O -1.63 -1.18 -3.14", "O 0.79 0.05 -3.11", "O -1.47 1.45 1.32", "O 0.89 -2.65 1.17", "O 2.30 0.18 -0.95", "Al -0.75 0.11 -4.25", "Al -0.85 -2.68 0.38", "Al 1.69 -1.33 -1.97"]}, "Bader_charges_and_volumes_in_r²SCAN": "Na +0.82 e and 5.6 Å³; Al +2.58 e and 3.1 Å³; O -1.69 e and 11.4 Å³", "elastic_dipole_eV": {"r²SCAN": [13.1, 15.8, 44.6, 6.2, 4.8, 3.4], "HSE06": [13.0, 15.8, 44.5, 6.0, 4.8, 3.5], "PBEsol": [12.4, 15.1, 42.1, 5.7, 4.5, 3.2]}, "relaxation_volume_Å3": {"r²SCAN": 15.8, "HSE06": 15.7, "PBEsol": 15.9}, "relaxation_volume_with_the_Fermi_level_at_the_conduction_band_Å3": {"r²SCAN": 23.7, "HSE06": 23.9, "PBEsol": 23.8}}, "hop": {"largest_moves_between_its_ends": "Na by (-2.3, 1.3, 0.1) Å", "barrier_eV": {"r²SCAN": 2.68, "HSE06": 2.6, "PBEsol": 2.49}, "migration_dipole_eV": {"r²SCAN": [4.6, 7.3, 14.5, 6.2, 4.8, 3.4], "HSE06": [4.6, 7.4, 14.7, 6.0, 4.8, 3.5], "PBEsol": [4.3, 7.0, 12.8, 5.7, 4.5, 3.2]}, "migration_volume_Å3": {"r²SCAN": 5.6, "HSE06": 5.7, "PBEsol": 5.4}, "slopes_of_the_barrier": {"meV_per_%_of_biaxial_strain": {"(0 0 1)": {"r²SCAN": -51, "HSE06": -49, "PBEsol": -48}}, "meV_per_%_of_strain_under_uniaxial_stress": {"[1 0 0]": {"r²SCAN": 11, "HSE06": 12, "PBEsol": 11}, "[0 1 0]": {"r²SCAN": -2, "HSE06": -1, "PBEsol": -2}, "[1 1 0]": {"r²SCAN": -63, "HSE06": -63, "PBEsol": -60}}}, "classical_rates_with_an_assumed_prefactor_of_1e13_per_s": {"at_400_°C": {"log10_of_hops_per_s": {"r²SCAN": -7.0, "HSE06": -6.5, "PBEsol": -5.7}, "factor_at_1_GPa_of_pressure": {"r²SCAN": 0.55, "HSE06": 0.54, "PBEsol": 0.56}, "range_of_the_methods_in_decades": 1.4}, "at_1000_°C": {"log10_of_hops_per_s": {"r²SCAN": 2.4, "HSE06": 2.7, "PBEsol": 3.1}, "factor_at_1_GPa_of_pressure": {"r²SCAN": 0.73, "HSE06": 0.72, "PBEsol": 0.73}, "range_of_the_methods_in_decades": 0.7}}}, "agreement_of_the_methods": "Each of the defect's volumes and slopes has 3 methods. Of the 8 that aren't close to zero, they agree on every sign, and their range is a median 4% of the largest size.", "series_in_r²SCAN": {"hydrostatic_pressure": {"volume_change_%": [-1.5, 0.0, 1.5], "pressure_GPa": [3.96, 0.0, -3.71], "lowest_form": {"mean_distance_from_Na_to_its_6_nearest_O_Å": [2.02, 2.029, 2.039]}, "saddle": {"mean_distance_from_Na_to_its_2_nearest_O_Å": [1.841, 1.849, 1.856]}, "barrier_eV": [2.808, 2.676, 2.539]}, "biaxial_strain_on_(0 0 1)": {"strain_%": [-2.0, -1.0, 0.0, 1.0, 2.0], "stress_GPa": [-12.97, -6.27, 0.0, 5.85, 11.31], "volume_change_per_unit_strain": 1.53, "lowest_form": {"mean_distance_from_Na_to_its_6_nearest_O_Å": [2.008, 2.018, 2.029, 2.041, 2.052]}, "saddle": {"mean_distance_from_Na_to_its_2_nearest_O_Å": [1.841, 1.845, 1.849, 1.853, 1.858]}, "barrier_eV": [2.756, 2.721, 2.676, 2.62, 2.554]}, "uniaxial_stress_along_[1 0 0]_unless_another_is_named": {"strain_%": [-1.0, 0.0, 1.0], "stress_GPa": [-4.31, 0.0, 4.23], "volume_change_per_unit_strain": 0.54, "lowest_form": {"mean_distance_from_Na_to_its_6_nearest_O_Å": [2.025, 2.029, 2.034]}, "saddle": {"direction": ["[1 0 0]", null, "[1 1 0]"], "mean_distance_from_Na_to_its_2_nearest_O_Å": [1.848, 1.849, 1.851]}, "barrier_eV": [2.66, 2.676, 2.613]}}, "run_times": ["r²SCAN relaxation and search for lower states of the perfect supercell, in the DFT code (190 atoms): 118 s on 8 vCPUs (AMD EPYC).", "r²SCAN relaxation and search for lower states, in the DFT code (191 atoms): 117 s on 8 vCPUs (AMD EPYC).", "r²SCAN relaxations and searches for lower states under strain of the perfect supercell, in the DFT code, 4 runs (190 atoms): 191 to 291 s each on 8 vCPUs (AMD EPYC).", "r²SCAN relaxations and searches for lower states under strain, in the DFT code (191 atoms): 879 s on 8 vCPUs (AMD EPYC).", "r²SCAN saddle search and search for lower states, in the DFT code (191 atoms): 577 s on 8 vCPUs (AMD EPYC).", "r²SCAN saddle searches and searches for lower states under strain, in the DFT code (191 atoms): 668 s on 8 vCPUs (AMD EPYC).", "HSE06 relaxation and search for lower states of the perfect supercell, in the DFT code (190 atoms): 35 s on one H200.", "HSE06 relaxation and search for lower states, in the DFT code (191 atoms): 32 s on one H200.", "HSE06 saddle search and search for lower states, in the DFT code (191 atoms): 23 s on one H200.", "PBEsol relaxation and search for lower states of the perfect supercell, in the DFT code (190 atoms): 55 s on 8 vCPUs (AMD EPYC).", "PBEsol relaxation and search for lower states, in the DFT code (191 atoms): 77 s on 8 vCPUs (AMD EPYC).", "PBEsol saddle search and search for lower states, in the DFT code (191 atoms): 103 s on 8 vCPUs (AMD EPYC)."]}